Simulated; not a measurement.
{"formula": "Li2CaSnS4", "space_group": "I-42m", "property": "refractive index and optical absorption", "method": {"name": "r²SCAN by independent particles, moved to HSE06's gap, without excitons, local fields, phonons or spin–orbit coupling", "program": "dft", "known_error": "In our tests on 54 crystals with direct gaps over 1.2 eV, it missed the refractive index measured below the gap by 3% on average, while Abbe numbers were about a quarter too high, and absorption near the edge was often only half the measured."}, "notes": ["The onsets share the error of HSE06's gap. In our tests on 150 semiconductors to which it gave 1 to 4 eV, HSE06 missed the measured gap by 0.3 eV on average, and was up to about 1 eV too narrow in ionic ones.", "Coordinates of k are in the reciprocal axes of the conventional cell.", "The remaining notes are on the crystal's structure and ground state.", "The gap in r²SCAN is typically 20 to 30% too narrow, by our tests."], "structure": {"cell": {"a": 6.497, "c": 8.165}, "sites": [["Li", "4d", 0, 0.5, 0.25], ["Ca", "2a", 0, 0, 0], ["Sn", "2b", 0, 0, 0.5], ["S", "8i", 0.2177, 0.2177, 0.3389]], "relaxed_in": "r²SCAN", "starting_structure": "a guess, made by putting other elements into a structure that a learned potential had relaxed, and scaling its cell"}, "values": {"refractive_index_at_long_wavelengths": 2.2, "electronic_permittivity": 4.84, "refractive_index_at_589_nm": 2.29, "refractive_index_at_589_nm_by_polarisation": {"across c": 2.32, "along c": 2.25}, "birefringence_at_long_wavelengths": 0.055, "birefringence_at_589_nm": 0.065, "abbe_number": 17, "onset_of_direct_absorption_at_1_per_μm_eV": 4.05, "onset_above_band_gap_eV": 0.54, "onset_of_direct_absorption_at_10_per_μm_eV": 4.19, "direct_absorption_at_589_nm_per_μm": 0, "efficiency_of_an_ideal_solar_cell_0.5_μm_thick_by_direct_absorption_percent": 0.0}, "ground_state": {"method": "r²SCAN", "program": "dft", "energy_above_hull_meV_per_atom": 40, "magnetic_order": "none"}, "notes_on_the_results": {"notes": ["Every transition is moved up by 0.71 eV, which makes the least direct gap 3.68 eV, as in HSE06. The band gap in HSE06 is 3.51 eV, and without phonons nothing is absorbed between the two.", "The transition across r²SCAN's least direct gap, at the zone-boundary point k = (0, 0, 1), is forbidden or nearly so: its Kane energy 2|p|²/m is under 0.01 eV. The first transition at that point whose mean Kane energy is 1 eV or more lies 1.48 eV higher.", "Direct absorption that is under 1 per μm, but can still matter in a thick piece, begins at the least direct gap of 3.68 eV.", "The polarisations' onsets lie close together: their spread, from where one reaches 1 per μm to where all do, is 0.03 eV.", "Up to 11 eV, the mean ε₂, smoothed by 0.1 eV, has peaks of 5.3 at 4.4 eV and 9.2 at 6.5 eV."]}, "run_times": {"this_property": ["HSE06 single point with band energies (8 atoms, 75 k-points, bands at 5 k-points): 18 s on 16 vCPUs (Intel Xeon).", "r²SCAN single point with independent-particle optics (8 atoms, 5×5×5 k-mesh, 66 bands, k·p interpolation between the k-points): 31 s on 4 vCPUs (Intel Xeon).", "r²SCAN single point with independent-particle optics (8 atoms, 5×5×5 k-mesh, 1 k-point for the optics, 21 empty bands): 12 s on 4 vCPUs (Intel Xeon).", "Together these used 7.7 vCPU-minutes."]}}